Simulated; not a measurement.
{"formula": "BaNiSb2", "space_group": "Fmm2", "property": "electric field gradients and quadrupole couplings", "method": {"name": "r²SCAN+rVV10", "program": "our DFT code", "known_error": "In our tests on 74 crystals, 83 quadrupole couplings of various elements lay typically 10% from the measured ones, and within 25% four times in five, though small ones can be far off."}, "notes": ["The gradients are for atoms at rest. Vzz is the tensor's principal value of largest size. A coupling is the size of eQVzz/h, for the isotope's tabulated quadrupole moment Q (Stone, IAEA, INDC(NDS)-0833, 2021). A site's number counts its element's sites in the structure's order.", "Spin–orbit coupling is left out, which can move the gradients at and beside Sb. In our tests it moved some heavy elements' by next to nothing, and Bi's in Bi₂Se₃ by over half.", "The gradient at Ni is less sure than the known error says. In our repeats of gradients over 0.3 × 10²¹ V/m² that passed our other checks, our DFT code's and VASP's sizes differed by over a quarter at 17 of 48 sites of Ni and 12 of 44 of Ir, against 4% of all others."], "caution": "Some of these results are doubtful; see the notes after them.", "values": {"sites": {"Ba": {"Vzz_1e21_V_per_m2": -3.02, "asymmetry": 0.04, "isotope": "137Ba", "quadrupole_coupling_size_MHz": 17.2, "highest_NQR_line_MHz": 8.62}, "Ni": {"Vzz_1e21_V_per_m2": -0.19, "asymmetry": 0.54, "isotope": "61Ni", "quadrupole_coupling_size_MHz": 0.761, "highest_NQR_line_MHz": 0.399}, "Sb1": {"Vzz_1e21_V_per_m2": 3.16, "asymmetry": 0.06, "Vzz_axis": "along b", "isotope": "121Sb", "quadrupole_coupling_size_MHz": 41.6, "highest_NQR_line_MHz": 12.5}, "Sb2": {"Vzz_1e21_V_per_m2": -47.8, "asymmetry": 0.19, "Vzz_axis": "along b", "isotope": "121Sb", "quadrupole_coupling_size_MHz": 628, "highest_NQR_line_MHz": 187}}}, "structure": {"cell": {"a": 6.353, "b": 22.624, "c": 6.262}, "sites": [["Ba", "8c", 0, 0.1229, 0], ["Ni", "8b", 0.25, 0.25, 0.2495], ["Sb", "8c", 0, 0.1985, 0.4993], ["Sb", "8d", 0.2263, 0, 0.268]], "relaxed_in": "r²SCAN+rVV10", "starting_structure": "a calculated one from the Alexandria database"}, "ground_state": {"method": "r²SCAN+rVV10", "program": "our DFT code", "energy_above_hull_meV_per_atom": 70, "magnetic_order": "none"}, "notes_on_the_results": {"notes": ["By Löwdin's projections, Sb1's p orbital along the axis of Vzz holds 1.23 electrons, and the two across it 1.25 each on average; Sb2's p orbital along the axis of Vzz holds 1.46 electrons, and the two across it 0.97 each on average. These counts move charge from anions to cations, so they compare only between sites with like neighbours, and to about 0.03 electron. In our tests such counts followed large changes of a gradient, but not always those of about 10%.", "At Ba and Ni, a coarser mesh of k-points may change the gradient by up to a quarter, or by 0.04 × 10²¹ V/m² where it is small.", "The remaining notes are on the crystal's structure and ground state.", "Another structure of this formula, one built by analogy with a form of BaPdSb₂, in space group Cmcm, lies 62 meV per atom below the crystal."]}, "run_times": {"this_property": ["Our DFT code, r²SCAN+rVV10 single point with electric field gradients, 2 runs (8 atoms): 27 s (784 k-points) and 41 s (1,944 k-points) on 16 vCPUs (Intel Xeon).", "Our DFT code, r²SCAN+rVV10 single point (8 atoms, 448 k-points): 35 s on 16 vCPUs (Intel Xeon).", "Together these used 27 vCPU-minutes."]}}